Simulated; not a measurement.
{"formula": "Fe2RhCl8", "space_group": "Cm", "property": "refractive index and optical absorption", "method": {"name": "r²SCAN+U+rVV10 by independent particles, moved to HSE06's gap, without excitons, local fields, phonons or spin–orbit coupling", "program": "dft", "known_error": "We have no test on magnets, and in our tests on 54 other crystals with direct gaps over 1.2 eV, it missed the refractive index measured below the gap by 3% on average."}, "notes": ["In a magnet one shift for all transitions is crude, and those within an ion's own shell, which colour many such crystals, are missing. Local fields would lower the index and the absorption most for light polarised perpendicular to its chains.", "The onsets share the error of HSE06's gap. In our tests on 44 magnetic insulators of 3d metals, HSE06 missed the measured gap, mostly an edge of absorption, by 0.7 eV on average, and was usually too wide.", "The remaining notes are on the crystal's structure and ground state.", "In our tests on five chlorides and bromides, the gap in r²SCAN with a U was up to 1.5 eV too narrow.", "r²SCAN+U+rVV10 can choose the wrong magnetic order, or give one to a crystal that really has none.", "With a U, an order of the d orbitals can distort a crystal far more than it really does."], "caution": "The crystal's structure or ground state is in some doubt; see the notes after the results.", "values": {"refractive_index_at_long_wavelengths": 2.15, "electronic_permittivity": 4.64, "refractive_index_at_589_nm": 2.45, "refractive_index_at_589_nm_by_polarisation": {"at 8° from b": 2.22, "at 13° from a": 2.38, "at 12° from c": 2.73}, "birefringence_at_long_wavelengths": 0.284, "birefringence_at_589_nm": 0.51, "abbe_number": null, "onset_of_direct_absorption_at_1_per_μm_eV": 1.39, "onset_above_band_gap_eV": 0.12, "onset_of_direct_absorption_at_10_per_μm_eV": 1.4, "direct_absorption_at_589_nm_per_μm": 4.5, "efficiency_of_an_ideal_solar_cell_0.5_μm_thick_by_direct_absorption_percent": 24.3}, "structure": {"cell": {"a": 13.212, "b": 6.887, "c": 5.985, "beta": 90.67}, "sites": [["Fe", "2a", 0, 0, 0], ["Fe", "2a", 0.3186, 0, 0.8626], ["Rh", "2a", 0.1508, 0, 0.4319], ["Cl", "2a", 0.3056, 0, 0.2471], ["Cl", "2a", 0.479, 0, 0.7665], ["Cl", "2a", 0.8428, 0, 0.0888], ["Cl", "2a", 0.9948, 0, 0.6234], ["Cl", "4b", 0.0841, 0.2399, 0.1855], ["Cl", "4b", 0.2177, 0.2341, 0.6716]], "relaxed_in": "r²SCAN+U+rVV10 (U = 2.5 eV on Fe)", "starting_structure": "a calculated one from the Alexandria database"}, "ground_state": {"method": "r²SCAN+U+rVV10", "program": "dft", "energy_above_hull_meV_per_atom": 110, "magnetic_order": "antiferromagnetic", "kind_of_order_is_decided_in_this_method": false}, "notes_on_the_results": {"notes": ["Every transition is moved up by 0.41 eV, which makes the least direct gap 1.39 eV, as in HSE06. The band gap in HSE06 is 1.27 eV, and without phonons nothing is absorbed between the two.", "The transition across r²SCAN+U+rVV10's least direct gap is weak: its Kane energy 2|p|²/m is 0.05 eV, as a mean over polarisations. No transition at that point up to 3.0 eV higher has a mean Kane energy of 1 eV. But absorption is strong just above that gap, so the transition across the least direct gap doesn't describe the edge.", "The polarisations' onsets lie close together: their spread, from where one reaches 1 per μm to where all do, is 0.03 eV.", "Up to 8 eV, the mean ε₂, smoothed by 0.1 eV, has peaks of 3.9 at 3.6 eV, 3.4 at 4.3 eV and 2.7 at 5.9 eV.", "Light of 589 nm lies above the direct gap, so the index there is the real part of a complex one, which we haven't tested and which can change fast with the wavelength. The mean index doesn't rise from 656 nm to 486, where it is 2.31 and 2.25, so it has no Abbe number.", "Sunlight (AM1.5G) offers 36.8 mA/cm² above the band gap of 1.27 eV, of which a film 500 nm thick on a mirror, with no reflection at its front, absorbs 27.3 by direct transitions. With only the radiative loss of a perfect absorber with that gap, a film's efficiency would be 24.3%.", "The remaining notes are on the crystal's structure and ground state.", "The crystal's relaxation began in space group C2/m with 11 atoms in the primitive cell, and didn't keep that symmetry.", "The magnetic order is undecided, since the lowest states are too close to rank with confidence."]}, "run_times": {"this_property": ["HSE06 single point with band energies, 2 runs (22 atoms, 18 k-points, bands at 8 k-points, spin-polarised): 1.9 to 2.0 min each on 32 vCPUs (Intel Xeon).", "PBEsol+U single point, 2 runs (22 atoms, 6 k-points, spin-polarised): 23 to 24 s each on 4 vCPUs (Intel Xeon).", "PBEsol+U search for the lowest filling of the orbitals (22 atoms, 6 k-points, spin-polarised, light settings): 2.6 min on 4 vCPUs (Intel Xeon).", "r²SCAN+U+rVV10 single point with independent-particle optics (22 atoms, 120 k-points, 60-point k-mesh for the optics, 235 bands, k·p interpolation between the k-points, spin-polarised): 7.2 min on 16 vCPUs (Intel Xeon).", "r²SCAN+U+rVV10 single point with independent-particle optics (22 atoms, 120 k-points, 1 k-point for the optics, 63 empty bands, spin-polarised): 7.0 min on 16 vCPUs (Intel Xeon).", "Together these used 6.1 vCPU-hours."]}}